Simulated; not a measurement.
{"formula": "BaRhPtGe2", "space_group": "I-4m2", "property": "orbital make-up of the electronic states", "method": {"name": "r²SCAN, with Löwdin's projections of the states", "program": "our DFT code", "known_error": "In our tests on 61 crystals, our DFT code and VASP agreed within 0.05 eV on a centre and 1 point on a share nine times in ten, but another choice of orbitals often changes a share by 10 to 60% of itself, and typically moves a centre by 0.1 eV, or by 0.3 for an early metal's d and 0.7 for a metal's p."}, "notes": ["Our DFT code projects the states on free atoms' orbitals, made orthogonal by Löwdin's method, and our own script averages over energy, so counts and shares are approximate.", "A shell's centre is the mean energy of the middle 80% of its filled states, over all its element's atoms, and its marks are the means around their 10% and 90% points. Its count includes its share of the bonds, so a formally empty shell has one too.", "Energies are from the Fermi level, and states are counted down to −12 eV, or −17 for Ba 5p, Ge 4s and Ge 4p. A shell may have gaps between its marks, so its centre is a mean and needn't be a level. Weight in a distant band can pull a mark far out, and the centre too.", "Densities of states are of both spins, and are converged to about 5%, except beside narrow peaks and in dips. Those at the Fermi level are averaged over about 0.1 eV, so beside a steep edge they take in its tail.", "The rest of the states lies in shells that aren't named, such as most elements' outer s, or in no orbital, as between the atoms. Most metals' empty p shells aren't projected on, so their neighbours' counts and shares take in part of that weight.", "The empty d shell of Ba is projected on for the shares, and not for the counts.", "The d shell of Ba is wide enough to take in part of the neighbours' states, so its weight at the Fermi level can be too high.", "These states are calculated without spin–orbit coupling, which would split Ba 5p and Pt 5d."], "structure": {"cell": {"a": 4.1, "c": 13.083}, "sites": [["Ba", "2a", 0, 0, 0], ["Rh", "2c", 0, 0.5, 0.25], ["Pt", "2d", 0, 0.5, 0.75], ["Ge", "4e", 0, 0, 0.355]], "relaxed_in": "r²SCAN", "starting_structure": "a calculated one from the Alexandria database"}, "values": {"filled_shells": {"Ba 5p": {"electrons_per_atom": 6.0, "centre_eV": -14.22, "lower_mark_eV": -14.6, "upper_mark_eV": -13.6}, "Rh 4d": {"electrons_per_atom": 8.4, "centre_eV": -3.04, "lower_mark_eV": -5.4, "upper_mark_eV": -1.6}, "Pt 5d": {"electrons_per_atom": 9.0, "centre_eV": -4.3, "lower_mark_eV": -6.1, "upper_mark_eV": -2.3}, "Ge 4s": {"electrons_per_atom": 1.6, "centre_eV": -8.98, "lower_mark_eV": -10.5, "upper_mark_eV": -3.0}, "Ge 4p": {"electrons_per_atom": 3.1, "centre_eV": -3.49, "lower_mark_eV": -6.3, "upper_mark_eV": -0.9}}, "states_at_the_fermi_level_per_eV_per_atom": 0.43, "mean_states_per_eV_per_atom_in_ranges_from_the_fermi_level": {"−1.5 to 0 eV": 0.3, "−0.3 to 0 eV": 0.33, "0 to 0.3 eV": 0.6, "0 to 1.5 eV": 0.65}, "shares_at_the_fermi_level_percent": {"Ge 4p": 32, "Ba 5d": 24, "Rh 4d": 20, "Pt 5d": 11, "Ge 4s": 3, "the rest": 10}, "states_at_the_fermi_level_per_eV_per_atom_of_its_element": {"Ba 5d": 0.51, "Rh 4d": 0.43, "Pt 5d": 0.23, "Ge 4s": 0.034, "Ge 4p": 0.35}}, "ground_state": {"method": "r²SCAN", "program": "our DFT code", "energy_above_hull_meV_per_atom": 47, "magnetic_order": "none"}, "notes_on_the_results": {"notes": ["Within 1.5 eV of the Fermi level the density of states, per eV and atom and averaged over about 0.1 eV, is highest (0.83) at +0.35 eV. Within 1.5 eV of the Fermi level it is lowest (0.25) at −0.65 eV."]}, "run_times": {"this_property": ["Our DFT code, r²SCAN single point with density of states, 2 runs (5 atoms, 9×9×9 k-mesh, 17×17×17 k-mesh for the density of states): 22 to 25 s each on 16 vCPUs (AMD EPYC).", "Of these, the runs added for the analysis of the shells (methods run: r²SCAN) used 6.7 vCPU-minutes.", "Of these, the runs added for the analysis of the Fermi level (methods run: r²SCAN) used 5.9 vCPU-minutes.", "A calculation may also rest on runs that weren't added for it."]}}